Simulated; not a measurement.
{"formula": "Mn3O2F4", "space_group": "C2", "property": "relaxed structure and formation energy", "method": {"name": "r²SCAN+U (U = 1.7 eV on Mn)", "program": "dft", "known_error": "On oxides and halides with a U in our tests, it missed measured formation enthalpies by 0.03 eV per atom and volumes by 1% on average. Its competing phases and elements may have used any of our builds. Put on one zero, their energies agreed within 0.13 meV per atom in nine of ten, but about one magnetic run in fifty ended in another state."}, "notes": ["A learned potential took the relaxation's first steps, and DFT finished it. No distortion of lower symmetry was looked for, except any that an order of spins or orbitals brings, so the crystal may be unstable against one.", "The hull is built from a list of measured and predicted phases of these elements, in the same method. Most of those were relaxed by a learned potential and then loosely by DFT, which in a few left the potential's cell as it was.", "The energies of the metals with a U, and of O₂, F₂ and Cl₂, each have a shift that is fitted to measured formation enthalpies.", "In our tests on fluorides of Cr and Co, the method favoured the metal's higher valence by about 0.2 eV per metal atom, which bears on the energy above the hull.", "A label such as Mn1 counts that element's sites, in the structure's order.", "The formation energy is relative to Mn's fitted energy, O₂'s fitted energy and F₂'s fitted energy.", "In our tests on five chlorides and bromides, the gap in r²SCAN with a U was up to 1.5 eV too narrow. We have tested no fluoride, whose gap may be several eV too narrow.", "r²SCAN+U can choose the wrong magnetic order, or give one to a crystal that really has none."], "caution": "Some of these results are doubtful; see the notes after them.", "structure": {"cell": {"a": 6.579, "b": 6.572, "c": 9.642, "beta": 91.41}, "sites": [["Mn", "2a", 0, 0.0016, 0], ["Mn", "2b", 0, 0.5, 0.5], ["Mn", "4c", 0.0061, 0.9645, 0.6756], ["Mn", "4c", 0.03, 0.5034, 0.1742], ["O", "4c", 0.0135, 0.6783, 0.329], ["O", "4c", 0.1823, 0.9879, 0.8323], ["F", "2a", 0, 0.3159, 0], ["F", "2a", 0, 0.6953, 0], ["F", "4c", 0.0075, 0.265, 0.3398], ["F", "4c", 0.1875, 0.9677, 0.4863], ["F", "4c", 0.2277, 0.9922, 0.1638]], "relaxed_in": "r²SCAN+U (U = 1.7 eV on Mn)", "before_relaxation": {"source": "a calculated one from the Materials Project", "space_group": "C2", "cell": {"a": 6.714, "b": 6.689, "c": 9.7, "beta": 90.92}, "sites": [["Mn", "2a", 0, 0, 0], ["Mn", "2b", 0, 0.5032, 0.5], ["Mn", "4c", 0.0058, 0.9686, 0.6748], ["Mn", "4c", 0.0295, 0.5032, 0.1743], ["O", "4c", 0.0109, 0.6808, 0.3325], ["O", "4c", 0.1807, 0.9891, 0.8341], ["F", "2a", 0, 0.3112, 0], ["F", "2a", 0, 0.6951, 0], ["F", "4c", 0.0053, 0.2738, 0.3413], ["F", "4c", 0.1887, 0.9761, 0.4877], ["F", "4c", 0.2239, 0.9926, 0.1628]]}}, "values": {"formation_energy_eV_per_atom": -2.542, "energy_above_hull_meV_per_atom": 39, "band_gap_eV": 0.25, "gap_is_direct": false, "least_direct_gap_eV": 0.27, "density_g_per_cm3": 4.35, "volume_Å3_per_atom": 11.58, "magnetic_order": "ferromagnetic", "kind_of_order_is_decided_in_this_method": true, "net_moment_μB_per_formula_unit": 13.0, "dimensions_of_bonding": 3, "is_polar": true, "nearest_neighbours_Å": {"Mn–O": 1.89, "Mn–F": 1.98}, "neighbours": {"Mn1": "4 F (1 at 2.01, 1 at 2.07 and 2 at 2.15 Å) and 2 O at 2.04 Å [MnF₄O₂ octahedron, angles 80 to 100°]", "Mn2, Mn3 and Mn4": "2 O at 1.89 to 2.03 Å and 4 F at 1.98 to 2.24 Å [MnO₂F₄ octahedron, uneven bonds, angles 73 to 109°]", "O1 and O2": "3 Mn at 1.89 to 2.04 Å", "F1, F2 and F4": "3 Mn at 1.99 to 2.21 Å", "F3 and F5": "3 Mn at 1.98 to 2.24 Å"}, "shortest_distances_of_other_pairs_Å": {"Mn–Mn": 3.14}, "lowest_mixture_of_other_formulas": [{"formula": "MnF2", "space_group": "P4_2/mnm", "share_of_atoms": 0.667, "formation_energy_eV_per_atom": -2.953, "structure_is_from": "the Materials Project"}, {"formula": "MnO2", "space_group": "P4_2/mnm", "share_of_atoms": 0.333, "formation_energy_eV_per_atom": -1.836, "structure_is_from": "the Materials Project"}], "energy_above_that_mixture_meV_per_atom": 39}, "notes_on_the_results": {"notes": ["Through its 2 O and 4 F, each Mn shares edges with 2 Mn, and corners with 8 Mn (Mn–O/F–Mn 120 to 139°).", "Another structure of this formula, one from the Materials Project in space group P4_2/mnm, lies 9 meV per atom below the crystal. That structure has a formation energy of −2.550 eV per atom and 11.9 Å³ per atom, and is listed with 18 atoms in its primitive cell. On its own mesh of k-points, that structure's gap is 1.9 eV in r²SCAN+U (a full calculation may find another magnetic order, and a gap that differs by about 1 eV).", "Occupations of the d shells' natural orbitals, out of 1 for each spin, with U = 1.7 eV on Mn: Mn1, majority 1.00 × 2, 0.99, 0.98, 0.84 and minority 0.12, 0.08, 0.04, 0.03 × 2; Mn2, majority 1.00 × 2, 0.99, 0.96, 0.91 and minority 0.10, 0.09, 0.04, 0.03 × 2; Mn3, majority 1.00, 0.99 × 2, 0.98, 0.56 and minority 0.19, 0.10, 0.08, 0.05, 0.04; Mn4, majority 1.00, 0.99 × 2, 0.98, 0.60 and minority 0.18, 0.10, 0.08, 0.05, 0.04.", "The electrons with a U may settle in several states, and this is the lowest that a search found in this cell.", "The band gap is indirect, from a point near k = (0.46, 0, −0.21) to the zone-boundary point k = (0, 0, 0.5). Both edges of the gap belong to the majority spin. The least direct gap within one spin lies at the zone-boundary point k = (0, 0, 0.5). Here k is in the reciprocal axes of the conventional cell."]}, "run_times": {"relaxation_and_ground_state": ["The learned potential PET-OMat, first guess at the structure, which DFT may not use (18 atoms): 9 s on 4 vCPUs (AMD EPYC).", "r²SCAN+U single point, 4 runs (18 atoms, spin-polarised): from 17 s (30 k-points, light settings) to 62 s (48 k-points) on 4 vCPUs, summing to 2.4 min.", "r²SCAN+U single point, 22 runs (spin-polarised): from 9 s (18 atoms, 96 k-points, light settings) to 35 s (18 atoms, 192 k-points) on 16 vCPUs (AMD EPYC), summing to 7.1 min.", "r²SCAN+U search for the lowest filling of the orbitals, 2 runs (18 atoms, 16 k-points, spin-polarised, light settings): 31 to 41 s each on 4 vCPUs.", "r²SCAN+U relaxation, 5 runs (18 atoms, spin-polarised): from 20 s (96 k-points, 7 steps) to 1.7 min (192 k-points, 8 steps) on 16 vCPUs (AMD EPYC), summing to 4.7 min.", "r²SCAN+U single point with band energies, 2 runs (18 atoms, 192 k-points, spin-polarised): 25 s (bands at 27 k-points) and 42 s (bands at 152 k-points) on 16 vCPUs (AMD EPYC).", "Together these used 3.7 vCPU-hours."]}}